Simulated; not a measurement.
{"formula": "TiNbMn4", "space_group": "R3m", "property": "orbital make-up of the electronic states", "method": {"name": "r²SCAN, with Löwdin's projections of the states", "program": "our DFT code", "known_error": "In our tests on 61 crystals, our DFT code and VASP agreed within 0.05 eV on a centre and 1 point on a share nine times in ten, but another choice of orbitals often changes a share by 10 to 60% of itself, and typically moves a centre by 0.1 eV, or by 0.3 for an early metal's d and 0.7 for a metal's p."}, "notes": ["Our DFT code projects the states on free atoms' orbitals, made orthogonal by Löwdin's method, and our own script averages over energy, so counts and shares are approximate.", "A shell's centre is the mean energy of the middle 80% of its filled states, over all its element's atoms, and its marks are the means around their 10% and 90% points. Its count includes its share of the bonds, so a formally empty shell has one too.", "Energies are from the Fermi level, and states are counted down to −12 eV, or −17 for Ti 3d and Nb 4d. A shell may have gaps between its marks, so its centre is a mean and needn't be a level. Weight in a distant band can pull a mark far out, and the centre too.", "Densities of states are of both spins, and are converged to about 5%, except beside narrow peaks and in dips. Those at the Fermi level are averaged over about 0.1 eV, so beside a steep edge they take in its tail.", "The rest of the states lies in shells that aren't named, such as most elements' outer s, or in no orbital, as between the atoms. Most metals' empty p shells aren't projected on, so their neighbours' counts and shares take in part of that weight.", "The remaining notes are on the crystal's structure and ground state.", "r²SCAN can give a metal moments that are too large, or that the real one lacks, and can choose the wrong order."], "caution": "The crystal's structure or ground state is in some doubt; see the notes after the results.", "structure": {"cell": {"a": 5.013, "c": 11.648}, "sites": [["Ti", "3a", 0, 0, 0], ["Nb", "3a", 0, 0, 0.2528], ["Mn", "3a", 0, 0, 0.6276], ["Mn", "9b", 0.1669, 0.8331, 0.4606]], "relaxed_in": "r²SCAN", "starting_structure": "a calculated one from the Alexandria database"}, "values": {"filled_shells": {"Ti 3d": {"electrons_per_atom": 2.9, "centre_eV": -1.77, "lower_mark_eV": -4.0, "upper_mark_eV": -0.4}, "Nb 4d": {"electrons_per_atom": 4.4, "centre_eV": -2.28, "lower_mark_eV": -4.3, "upper_mark_eV": -0.6}, "Mn 3d": {"electrons_per_atom": 5.8, "centre_eV": -2.67, "lower_mark_eV": -4.2, "upper_mark_eV": -0.9}}, "states_at_the_fermi_level_per_eV_per_atom": 0.85, "mean_states_per_eV_per_atom_in_ranges_from_the_fermi_level": {"−1.5 to 0 eV": 0.96, "−0.3 to 0 eV": 0.74, "0 to 0.3 eV": 1.02, "0 to 1.5 eV": 1.3}, "shares_at_the_fermi_level_percent": {"Mn 3d": 50, "Nb 4d": 19, "Ti 3d": 18, "the rest": 12}, "states_at_the_fermi_level_per_eV_per_atom_of_its_element": {"Ti 3d": 0.92, "Nb 4d": 0.98, "Mn 3d": 0.64}}, "ground_state": {"method": "r²SCAN", "program": "our DFT code", "energy_above_hull_meV_per_atom": 29, "magnetic_order": "ferrimagnetic", "kind_of_order_is_decided_in_this_method": false}, "notes_on_the_results": {"notes": ["Within 1.5 eV of the Fermi level the density of states, per eV and atom and averaged over about 0.1 eV, is highest (1.80) at +0.80 eV. Within 1.5 eV of the Fermi level it is lowest (0.57) at −0.40 eV.", "The remaining notes are on the crystal's structure and ground state.", "The crystal's relaxation began in space group F-43m with 6 atoms in the primitive cell, and didn't keep that symmetry.", "The magnetic order is undecided, since the lowest states are too close to rank with confidence."]}, "run_times": {"this_property": ["Our DFT code, r²SCAN single point with density of states (6 atoms, 9×9×9 k-mesh, 16×16×16 k-mesh for the density of states, spin-polarised): 63 s on 16 vCPUs (AMD EPYC)."]}}